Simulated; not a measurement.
{"material": "amorphous SiO₂/largely crystalline HfO₂ with an oxide layer of 50% Ca and 50% Dy", "family": "dipole layers between amorphous silica and largely crystalline hafnia", "design": {"dopant": "Ca", "codopant": "Dy", "share": 50}, "added_cations_1e14_per_cm2": {"Ca": 3.63, "Dy": 3.63}, "method": "Learned potentials made this structure. NEP89 quenched the two films, and PET-MAD relaxed them, and then, with every mass set to 25 u, melted the middle of the stack at 5000 K, held it at 3200 K for 4.5 ps, cooled it to 1400 K in 9 ps and then to 100 K, and relaxed it. r²SCAN in our DFT code at 500 eV (PAW, Γ point, dipole correction) then relaxed it for up to 12 steps, towards 0.12 eV/Å. Atoms tagged 0 stayed where the potentials put them, and those tagged 2 moved as one body. The undoped stacks' and crystalline oxides' values were calculated beforehand in our DFT code, with the same PAW files. A threshold shift is the vacuum step of a blank, which is the same stack with a layer of HfO₂, less this stack's. The learned potential is poor for open 4f shells, so it melted Y in place of Dy, and only the DFT relaxation tells the two apart. There Dy is trivalent, with its 4f electrons held in the core, so their levels are left out of the gap.", "check_against_measurements": "This method missed its check: for six elements, differences between mean shifts were 0.32 V off, where 0.25 was allowed and predicting no change gives 0.44. That supports a large change's direction, and not its size. The other quantities are unchecked. No measured shift was compared for Ca. Measured with Dy alone, in other stacks: about −0.25 V from a 1 nm cap, of which an unknown share reached the interface (Van Elshocht et al., Journal of Vacuum Science and Technology B 27, 209, 2009).", "limits": "There is no silicon channel, gate metal or fixed charge, and the layer was put at the interface by hand. The potentials have no explicit long-range electrostatics. PET-MAD's energies favour large dipoles more than r²SCAN's do, so it probably exaggerates differences between layers. The slab's free faces can set its gap. The melt's height is fixed by an assumed volume for each oxide, which the added thickness mostly repeats.", "note": "This is one small glass. Its step scatters from glass to glass by 0.6 to 1.2 V, depending on the layer, so only the mean of many is a prediction. A state's shares are as our DFT code divides it among the atoms, and another division would give other shares.", "caution": "Some of these results are doubtful; see the notes after them.", "zero_of_the_shifts": "The blank only adds HfO₂ to HfO₂, which should shift nothing, yet its vacuum step lies 0.26 ± 0.05 V from that of the stack with no layer, for an unknown cause. So the zero of these shifts is unsure by about that much, and those from the blank were mostly more negative than the measured ones.", "threshold_shift_of_all_cells_V": {"mean": -0.68, "standard_error": 0.082, "cells": 128, "mean_from_the_stack_with_no_layer": -0.415}, "r2SCAN": {"vacuum_step_hafnia_less_silica_eV": -1.664, "slab_gap_eV": 4.054, "highest_filled_state_shares": {"O": 0.95, "Si": 0.01, "Hf": 0.03, "Dy": 0.01, "Ca": 0.01}, "lowest_empty_state_shares": {"O": 0.4, "Si": 0.0, "Hf": 0.59, "Dy": 0.01, "Ca": 0.0}, "threshold_shift_V": 0.004, "largest_force_left_eV_per_angstrom": 0.117, "dopants": {"Ca": {"effective_coordination_number": 4.97, "oxygen_bond_angstrom": 2.396, "share_of_its_oxygens_on_Si": 0.63, "share_of_its_oxygens_on_Hf": 0.47}, "Dy": {"effective_coordination_number": 5.16, "oxygen_bond_angstrom": 2.243, "share_of_its_oxygens_on_Si": 0.29, "share_of_its_oxygens_on_Hf": 0.76}}, "Si_O_Si_bridges": 44, "oxygens_on_one_Si": 9, "O_O_bonds": 0}, "structure_from_the_learned_potentials": {"cell_angstrom": [10.5, 10.5, 29.0], "elements": "O O O O O O Si O O O O Si O Si O O O O O O Si Si O O O Si O O Si Si O O Si O O O Si Si O O O Si O Si O Si O O O O O Si Si Si O O Si Si O Si O Si O Si O O O Si O O O Si O Hf Hf O O Hf O Hf Hf O O Hf O O Hf O O O O O Hf Hf Hf O O O O O O Hf O Hf O O O Hf O Hf O Hf Hf Hf O O Hf O O O O O O Hf O O O O O O O O Hf O O O Hf Hf O O Hf Hf O O O O Dy Ca O O O Ca O O Ca O Dy O Dy O Ca Dy", "tags": "011100101001001010101011100101000010110010110100011001110010010011011101122211221122222221111111222122221222111221111121211112221121122121222111111111111111111111", "positions_angstrom": [[5.513, 0.102, 5.682], [9.541, 0.645, 9.882], [9.661, 7.165, 12.297], [5.872, 7.104, 10.701], [1.048, 9.253, 6.445], [4.401, 6.578, 8.57], [4.409, 3.528, 9.83], [0.268, 1.223, 5.641], [5.242, 0.683, 12.699], [9.171, 1.807, 7.627], [7.974, 6.078, 5.512], [6.548, 4.569, 14.3], [6.774, 4.021, 6.491], [9.333, 6.546, 8.254], [6.892, 3.067, 13.808], [2.059, 8.61, 8.759], [1.628, 7.399, 11.215], [5.366, 3.629, 8.572], [9.176, 6.771, 9.861], [2.837, 3.448, 9.132], [4.981, 7.76, 9.515], [8.251, 4.642, 6.291], [4.754, 4.843, 10.753], [7.3, 7.833, 12.699], [7.65, 5.634, 11.436], [6.03, 10.327, 8.696], [4.247, 4.987, 6.528], [6.134, 0.026, 10.253], [10.263, 1.562, 8.779], [2.263, 8.614, 10.349], [8.074, 7.434, 7.7], [4.642, 2.486, 6.273], [9.298, 1.867, 6.007], [9.106, 3.44, 5.569], [9.862, 0.053, 12.396], [2.879, 0.58, 6.181], [6.01, 1.167, 11.404], [0.739, 7.347, 12.603], [4.71, 0.629, 8.155], [7.489, 8.835, 5.586], [5.536, 4.355, 15.576], [4.408, 0.924, 6.565], [1.358, 4.624, 11.17], [1.61, 2.343, 12.861], [7.22, 0.104, 7.642], [6.015, 5.639, 11.486], [5.75, 8.758, 8.459], [9.016, 5.047, 7.68], [2.831, 7.26, 6.625], [1.683, 0.746, 13.456], [1.652, 9.933, 11.07], [1.318, 0.357, 6.561], [1.547, 7.996, 7.352], [1.567, 3.367, 10.231], [3.991, 7.081, 14.199], [1.812, 2.091, 11.247], [7.268, 7.373, 6.266], [4.265, 6.544, 6.948], [8.382, 9.003, 10.794], [5.257, 3.793, 6.96], [1.049, 0.831, 8.098], [8.775, 0.022, 11.145], [5.643, 7.14, 6.306], [7.098, 10.354, 6.03], [5.124, 2.36, 10.743], [3.89, 8.558, 10.47], [0.276, 7.023, 7.634], [0.941, 10.151, 12.511], [5.592, 5.245, 13.032], [0.228, 2.985, 9.382], [8.124, 0.929, 5.369], [8.329, 7.374, 11.32], [5.944, 1.681, 16.388], [0.658, 1.843, 23.201], [0.658, 7.098, 23.199], [5.91, 2.996, 23.622], [4.372, 10.321, 15.054], [4.417, 0.861, 19.477], [9.412, 8.248, 23.624], [9.409, 9.683, 22.095], [7.635, 0.458, 19.484], [7.527, 9.936, 17.756], [2.403, 8.246, 23.625], [7.658, 7.1, 23.204], [7.657, 0.594, 21.614], [4.157, 0.594, 21.612], [2.408, 4.432, 22.102], [5.908, 8.248, 23.631], [9.408, 5.806, 23.572], [4.23, 4.844, 17.723], [5.885, 9.993, 20.05], [2.286, 7.196, 19.525], [4.089, 6.671, 16.148], [0.582, 0.556, 19.389], [5.952, 10.023, 16.305], [5.972, 7.873, 15.889], [7.661, 3.32, 21.808], [4.158, 5.845, 21.617], [0.661, 5.837, 21.619], [7.187, 9.886, 14.76], [0.66, 3.311, 21.81], [4.157, 7.096, 23.203], [5.905, 0.556, 23.569], [2.407, 9.681, 22.094], [1.04, 6.073, 13.479], [0.658, 8.561, 21.801], [2.411, 5.804, 23.574], [5.91, 4.437, 22.098], [4.512, 7.372, 18.28], [2.91, 8.692, 18.374], [3.94, 2.516, 18.444], [5.908, 9.684, 22.1], [9.412, 4.434, 22.101], [7.827, 5.403, 19.427], [0.888, 9.659, 17.921], [9.435, 2.116, 16.116], [5.754, 3.266, 17.592], [7.69, 4.072, 17.896], [2.406, 2.993, 23.63], [9.248, 8.054, 15.706], [4.158, 3.319, 21.813], [9.255, 1.673, 19.133], [2.451, 4.595, 19.924], [4.009, 5.836, 19.502], [2.901, 2.192, 15.912], [9.407, 0.553, 23.568], [4.159, 8.568, 21.814], [0.657, 0.587, 21.616], [2.81, 5.104, 15.708], [0.641, 4.507, 17.553], [7.657, 5.846, 21.62], [9.028, 6.831, 18.79], [7.658, 7.715, 14.693], [9.408, 2.996, 23.627], [5.906, 5.806, 23.572], [2.704, 8.108, 16.511], [7.658, 1.85, 23.197], [9.702, 3.044, 17.705], [7.657, 8.568, 21.813], [2.407, 0.551, 23.566], [4.157, 1.846, 23.198], [2.514, 3.564, 17.22], [2.517, 10.252, 19.9], [9.42, 4.432, 19.99], [9.415, 9.785, 19.918], [7.712, 5.64, 14.588], [2.999, 5.267, 13.512], [9.875, 4.748, 12.302], [6.265, 1.918, 19.145], [5.872, 4.918, 19.897], [4.256, 10.191, 17.856], [5.08, 8.964, 13.291], [0.151, 2.878, 13.254], [1.042, 8.771, 13.358], [8.605, 1.554, 14.158], [1.124, 2.071, 18.215], [4.702, 1.996, 14.488], [7.672, 1.145, 11.72], [0.633, 5.788, 19.364], [2.984, 3.056, 13.356], [2.251, 0.005, 15.79], [9.345, 8.683, 17.687]]}, "structure_after_r2SCAN": {"cell_angstrom": [10.5, 10.5, 29.0], "elements": "O O O O O O Si O O O O Si O Si O O O O O O Si Si O O O Si O O Si Si O O Si O O O Si Si O O O Si O Si O Si O O O O O Si Si Si O O Si Si O Si O Si O Si O O O Si O O O Si O Hf Hf O O Hf O Hf Hf O O Hf O O Hf O O O O O Hf Hf Hf O O O O O O Hf O Hf O O O Hf O Hf O Hf Hf Hf O O Hf O O O O O O Hf O O O O O O O O Hf O O O Hf Hf O O Hf Hf O O O O Dy Ca O O O Ca O O Ca O Dy O Dy O Ca Dy", "tags": "011100101001001010101011100101000010110010110100011001110010010011011101122211221122222221111111222122221222111221111121211112221121122121222111111111111111111111", "positions_angstrom": [[5.513, 0.102, 5.682], [9.6, 0.597, 9.856], [9.74, 7.126, 12.3], [5.858, 7.068, 10.686], [1.048, 9.253, 6.445], [4.401, 6.578, 8.57], [4.412, 3.516, 9.829], [0.268, 1.223, 5.641], [5.356, 0.65, 12.624], [9.171, 1.807, 7.627], [7.974, 6.078, 5.512], [6.872, 4.449, 14.101], [6.774, 4.021, 6.491], [9.333, 6.546, 8.254], [7.215, 2.975, 13.566], [2.059, 8.61, 8.759], [1.724, 7.341, 11.231], [5.366, 3.629, 8.572], [9.277, 6.785, 9.843], [2.837, 3.448, 9.132], [4.995, 7.752, 9.503], [8.251, 4.642, 6.291], [4.74, 4.829, 10.781], [7.366, 7.719, 12.552], [7.718, 5.586, 11.27], [6.03, 10.327, 8.696], [4.247, 4.987, 6.528], [6.173, -0.002, 10.244], [10.263, 1.562, 8.779], [2.298, 8.574, 10.339], [8.074, 7.434, 7.7], [4.642, 2.486, 6.273], [9.298, 1.867, 6.007], [9.106, 3.44, 5.569], [9.939, 0.018, 12.381], [2.879, 0.58, 6.181], [6.115, 1.178, 11.35], [0.828, 7.296, 12.62], [4.71, 0.629, 8.155], [7.489, 8.835, 5.586], [5.985, 4.222, 15.45], [4.408, 0.924, 6.565], [1.436, 4.55, 11.263], [1.76, 2.276, 12.821], [7.22, 0.104, 7.642], [6.093, 5.6, 11.424], [5.75, 8.758, 8.459], [9.016, 5.047, 7.68], [2.831, 7.26, 6.625], [1.827, 0.674, 13.393], [1.666, 9.885, 11.03], [1.318, 0.357, 6.561], [1.547, 7.996, 7.352], [1.584, 3.334, 10.246], [4.183, 7.004, 13.913], [1.862, 2.022, 11.198], [7.268, 7.373, 6.266], [4.265, 6.544, 6.948], [8.474, 8.962, 10.774], [5.257, 3.793, 6.96], [1.049, 0.831, 8.098], [8.855, -0.023, 11.117], [5.643, 7.14, 6.306], [7.098, 10.354, 6.03], [5.212, 2.371, 10.715], [3.923, 8.564, 10.457], [0.276, 7.023, 7.634], [1.012, 10.105, 12.484], [5.791, 5.108, 12.968], [0.228, 2.978, 9.413], [8.124, 0.929, 5.369], [8.435, 7.314, 11.247], [6.328, 1.557, 16.14], [1.119, 1.721, 22.917], [1.12, 6.976, 22.915], [6.372, 2.874, 23.338], [4.689, 10.207, 14.89], [4.88, 0.728, 19.216], [9.874, 8.126, 23.34], [9.871, 9.561, 21.811], [8.088, 0.324, 19.201], [7.955, 9.804, 17.475], [2.865, 8.124, 23.341], [8.119, 6.978, 22.92], [8.119, 0.472, 21.33], [4.619, 0.472, 21.328], [2.87, 4.31, 21.818], [6.37, 8.126, 23.348], [9.87, 5.684, 23.288], [4.606, 4.718, 17.47], [6.35, 9.851, 19.777], [2.732, 7.098, 19.304], [4.401, 6.551, 15.834], [1.019, 0.445, 19.146], [6.298, 9.922, 16.068], [6.282, 7.733, 15.62], [8.123, 3.198, 21.524], [4.62, 5.723, 21.333], [1.123, 5.715, 21.336], [7.54, 9.758, 14.53], [1.121, 3.189, 21.526], [4.619, 6.974, 22.92], [6.367, 0.434, 23.285], [2.869, 9.559, 21.81], [1.144, 6.043, 13.519], [1.12, 8.439, 21.517], [2.873, 5.682, 23.29], [6.371, 4.315, 21.814], [4.905, 7.25, 17.976], [3.326, 8.572, 18.118], [4.387, 2.382, 18.201], [6.369, 9.562, 21.816], [9.874, 4.312, 21.817], [8.268, 5.314, 19.155], [1.324, 9.584, 17.643], [9.777, 1.91, 16.034], [6.176, 3.166, 17.364], [8.134, 3.96, 17.66], [2.868, 2.871, 23.346], [9.583, 7.899, 15.464], [4.62, 3.197, 21.529], [9.701, 1.573, 18.976], [2.884, 4.482, 19.629], [4.444, 5.726, 19.22], [3.206, 2.031, 15.756], [9.869, 0.431, 23.284], [4.621, 8.446, 21.531], [1.119, 0.465, 21.332], [3.208, 4.941, 15.421], [1.051, 4.41, 17.31], [8.119, 5.724, 21.336], [9.474, 6.733, 18.518], [7.962, 7.618, 14.475], [9.87, 2.874, 23.343], [6.368, 5.684, 23.288], [3.023, 7.964, 16.273], [8.12, 1.728, 22.913], [10.111, 2.942, 17.543], [8.119, 8.446, 21.529], [2.868, 0.429, 23.282], [4.619, 1.724, 22.914], [2.897, 3.442, 17.038], [2.962, 10.119, 19.637], [9.867, 4.34, 19.705], [9.867, 9.654, 19.634], [8.085, 5.504, 14.273], [3.098, 5.198, 13.208], [9.906, 4.683, 12.564], [6.715, 1.772, 18.872], [6.311, 4.794, 19.602], [4.705, 10.039, 17.627], [5.3, 8.866, 13.058], [0.322, 2.798, 13.289], [1.124, 8.736, 13.343], [8.801, 1.417, 14.121], [1.544, 2.003, 18.051], [4.928, 1.94, 14.356], [7.767, 1.113, 11.646], [1.065, 5.71, 19.091], [3.158, 2.982, 13.235], [2.54, -0.164, 15.569], [9.785, 8.582, 17.409]]}, "notes_on_the_results": {"known_limit": "Where our DFT code holds a lanthanide's 4f shell in the core, it uses pslibrary's PAW files with an added f projector. That projector was set by agreement with VASP, so a repeat in VASP isn't wholly independent. "}, "run_times": ["melt and quench of 2 cells with the learned potential PET-MAD, 64 runs (162 atoms): 2,986 to 5,353 s each on 4 vCPUs (AMD EPYC, Intel Xeon).", "r²SCAN relaxation in our DFT code, 128 runs (162 atoms): 137 to 1,012 s each on 16 vCPUs (AMD EPYC, Intel Xeon).", "HSE06 single point in our DFT code, 4 runs (162 atoms): 480 to 729 s each on 16 vCPUs (AMD EPYC)."]}